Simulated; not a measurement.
{"formula": "Mo8O23", "space_group": "P2/c", "property": "Bader charges", "method": {"name": "r²SCAN+U (U = 2.7 eV on Mo), with Bader's analysis of the density", "program": "our DFT code", "known_error": "In our tests on over 100 crystals, our DFT code's and VASP's mean charges of an element differed by 0.01 e in the median, and by about 0.3 e at most, in perchlorates, where our DFT code's match a calculation with all the electrons."}, "notes": ["Sites are numbered by element in the order of the structure's list, and are given only where an element's atoms differ by 0.05 e or more.", "A Bader charge is not an oxidation state: in a salt it's usually smaller, and in an alloy it also counts how the atoms share the space.", "Our own script averages the atoms' charges, and gives any maximum of the density on a bond between two like atoms of a non-metal or metalloid to those atoms.", "The remaining notes are on the crystal's structure and ground state.", "r²SCAN+U can choose the wrong magnetic order, or give one to a crystal that really has none."], "caution": "The crystal's structure or ground state is in some doubt; see the notes after the results.", "structure": {"cell": {"a": 13.415, "b": 4.063, "c": 16.984, "beta": 106.32}, "sites": [["Mo", "4g", 0.0638, 0.0826, 0.4166], ["Mo", "4g", 0.1851, 0.0835, 0.746], ["Mo", "4g", 0.3145, 0.0896, 0.0794], ["Mo", "4g", 0.446, 0.0918, 0.9027], ["O", "2a", 0, 0, 0], ["O", "4g", 0.0643, -0.0048, 0.1647], ["O", "4g", 0.0655, 0.4994, 0.9162], ["O", "4g", 0.1287, -0.0047, 0.3305], ["O", "4g", 0.1918, 0.4978, 0.2458], ["O", "4g", 0.1992, -0.0047, 0.4954], ["O", "4g", 0.2604, 0.0153, 0.1631], ["O", "4g", 0.3194, 0.4909, 0.5767], ["O", "4g", 0.3262, -0.0105, 0.3275], ["O", "4g", 0.4105, 0.0026, 0.0036], ["O", "4g", 0.4476, 0.488, 0.4071], ["O", "4g", 0.4562, -0.0096, 0.1516]], "relaxed_in": "r²SCAN+U (U = 2.7 eV on Mo)", "starting_structure": "a measured one from the Crystallography Open Database"}, "values": {"mean_charges_e": {"Mo": 2.85, "O": -0.99}, "charges_of_unlike_sites_e": {"Mo1": 2.81, "Mo2": 2.84, "Mo3": 2.88, "Mo4": 2.88, "O1": -1.03, "O2": -1.02, "O3": -0.9, "O4": -1.02, "O5": -0.9, "O6": -1.03, "O7": -1.01, "O8": -0.91, "O9": -1.02, "O10": -1.16, "O11": -0.92, "O12": -1.0}, "mean_basin_volumes_Å3": {"Mo": 9.2, "O": 15.1}}, "ground_state": {"method": "r²SCAN+U", "program": "our DFT code", "energy_above_hull_meV_per_atom": 1, "magnetic_order": "ferrimagnetic"}, "notes_on_the_results": {"notes": ["The basins leave out 5% of the cell, where the density is under 0.001 electrons per bohr³.", "The remaining notes are on the crystal's structure and ground state.", "Where a spin is spread over several atoms, as here, the gap in r²SCAN+U was mostly from a tenth to nearly all of HSE06's in our tests."]}, "run_times": {"this_property": ["Our DFT code, r²SCAN+U single point with Bader charges (62 atoms, 48 k-points, spin-polarised): 4.0 min on 16 vCPUs (Intel Xeon)."]}}